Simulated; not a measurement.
{"formula": "Ti6RuBi2", "space_group": "P-62m", "property": "Bader charges", "method": {"name": "r²SCAN, with Bader's analysis of the density", "program": "our DFT code", "known_error": "In our tests on over 100 crystals, our DFT code's and VASP's mean charges of an element differed by 0.01 e in the median, and by about 0.3 e at most, in perchlorates, where our DFT code's match a calculation with all the electrons."}, "notes": ["Sites are numbered by element in the order of the structure's list, and are given only where an element's atoms differ by 0.05 e or more.", "A Bader charge is not an oxidation state: in a salt it's usually smaller, and in an alloy it also counts how the atoms share the space.", "Our own script averages the atoms' charges, and gives any maximum of the density on a bond between two like atoms of a non-metal or metalloid to those atoms.", "Electrons between the atoms, as in an electride, count as an atom's unless the density has a maximum there.", "The values leave out spin–orbit coupling."], "caution": "The crystal's structure or ground state is in some doubt; see the notes after the results.", "values": {"mean_charges_e": {"Ti": 1.01, "Ru": -2.73, "Bi": -1.67}, "charges_of_unlike_sites_e": {"Ti1": 0.98, "Ti2": 1.04}, "mean_basin_volumes_Å3": {"Ti": 13.2, "Ru": 27.2, "Bi": 31.2}}, "structure": {"cell": {"a": 7.499, "c": 3.47}, "sites": [["Ti", "3f", 0.3836, 0, 0], ["Ti", "3g", 0.7577, 0, 0.5], ["Ru", "1a", 0, 0, 0], ["Bi", "2d", "1/3", "2/3", 0.5]], "relaxed_in": "r²SCAN", "starting_structure": "a calculated one from the Open Quantum Materials Database"}, "ground_state": {"method": "r²SCAN", "program": "our DFT code", "energy_above_hull_meV_per_atom": 116, "magnetic_order": "antiferromagnetic"}, "notes_on_the_results": {"notes": ["The remaining notes are on the crystal's structure and ground state.", "Only some starts reach its moments, and DFT often gives such a metal moments that the real one lacks, so this one's may not be real."]}, "run_times": {"this_property": ["Our DFT code, r²SCAN single point with Bader charges (18 atoms, 7×7×7 k-mesh, spin-polarised): 2.5 min on 16 vCPUs (AMD EPYC)."]}}